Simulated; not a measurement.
{"formula": "Li2AgSbSe4", "space_group": "I-4", "property": "electric field gradients and quadrupole couplings", "method": {"name": "r²SCAN+rVV10", "program": "dft", "known_error": "In our tests on 74 crystals, 83 quadrupole couplings of various elements lay typically 10% from the measured ones, and within 25% four times in five, though small ones can be far off."}, "notes": ["The gradients are for atoms at rest. Vzz is the tensor's principal value of largest size. A coupling is the size of eQVzz/h, for the isotope's tabulated quadrupole moment Q (Stone, IAEA, INDC(NDS)-0833, 2021). A site's number counts its element's sites in the structure's order.", "Spin–orbit coupling is left out, which can move the gradients at and beside Sb. In our tests it moved some heavy elements' by next to nothing, and Bi's in Bi₂Se₃ by over half.", "The remaining notes are on the crystal's structure and ground state.", "r²SCAN+rVV10 puts Cu's and Ag's filled d levels too high, so such a compound's gap is typically 0.6 to 1.1 eV too narrow, and can close."], "values": {"sites": {"Li1": {"Vzz_1e21_V_per_m2": -0.04, "asymmetry": 0.0, "isotope": "7Li", "quadrupole_coupling_size_MHz": 0.038, "highest_NQR_line_MHz": 0.019}, "Li2": {"Vzz_1e21_V_per_m2": 0.093, "asymmetry": 0.0, "isotope": "7Li", "quadrupole_coupling_size_MHz": 0.09, "highest_NQR_line_MHz": 0.045}, "Ag": {"Vzz_1e21_V_per_m2": -1.42, "asymmetry": 0.0}, "Sb": {"Vzz_1e21_V_per_m2": 1.16, "asymmetry": 0.0, "Vzz_axis": "along c", "isotope": "121Sb", "quadrupole_coupling_size_MHz": 15.3, "highest_NQR_line_MHz": 4.58}, "Se": {"Vzz_1e21_V_per_m2": 45.2, "asymmetry": 0.21}}}, "structure": {"cell": {"a": 5.943, "c": 11.628}, "sites": [["Li", "2a", 0, 0, 0], ["Li", "2c", 0, 0.5, 0.25], ["Ag", "2b", 0, 0, 0.5], ["Sb", "2d", 0, 0.5, 0.75], ["Se", "8g", 0.2352, 0.2485, 0.8741]], "relaxed_in": "r²SCAN+rVV10", "starting_structure": "a calculated one from the Alexandria database"}, "ground_state": {"method": "r²SCAN+rVV10", "program": "dft", "energy_above_hull_meV_per_atom": 36, "magnetic_order": "none"}, "notes_on_the_results": {"notes": ["By Löwdin's projections, Sb's p orbital along the axis of Vzz holds 0.85 electrons, and the two across it 0.86 each on average. These counts move charge from anions to cations, so they compare only between sites with like neighbours, and to about 0.03 electron. In our tests an imbalance of under 0.2 electron followed the gradient poorly."]}, "run_times": {"this_property": ["r²SCAN+rVV10 single point with electric field gradients (8 atoms, 200 k-points): 27 s on 4 vCPUs (Intel Xeon).", "r²SCAN+rVV10 single point (8 atoms, 200 k-points): 27 s on 4 vCPUs (Intel Xeon).", "Together these used 3.6 vCPU-minutes."]}}